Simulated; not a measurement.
{"formula": "TlAgMnBr6", "space_group": "P312", "property": "orbital make-up of the electronic states", "method": {"name": "r²SCAN+U+rVV10 (U = 1.7 eV on Mn), with Löwdin's projections of the states", "program": "our DFT code", "known_error": "In our tests on eleven compounds of Cr to Ni, VASP's U, which acts on other orbitals than our DFT code's, gave the d states 1 to 9 points more of the valence edge, in one made the lowest empty state another band's, and moved the d states' centre up by up to 0.4 eV and the anion's p down by up to 0.6 in the five where those were compared, while another choice of orbitals often changes a share by 10 to 60% of itself."}, "notes": ["Our DFT code projects the states on free atoms' orbitals, made orthogonal by Löwdin's method, and our own script averages over energy, so counts and shares are approximate.", "A shell's centre is the mean energy of the middle 80% of its filled states, over all its element's atoms, and its marks are the means around their 10% and 90% points. Its count includes its share of the bonds, so a formally empty shell has one too.", "Energies are from the Fermi level, and states are counted down to −12 eV, or −17 for Tl 6s, Tl 6p and Br 4p. A shell may have gaps between its marks, so its centre is a mean and needn't be a level. Weight in a distant band can pull a mark far out, and the centre too.", "The U lowers the filled states of the shell that it acts on and raises the empty ones, so these figures depend on its size.", "Densities of states are of both spins, and are converged to about 5%, except beside narrow peaks and in dips. Those at the Fermi level are averaged over about 0.1 eV, so beside a steep edge they take in its tail.", "The rest of the states lies in shells that aren't named, such as most elements' outer s, or in no orbital, as between the atoms. Most metals' empty p shells aren't projected on, so their neighbours' counts and shares take in part of that weight.", "These states are calculated without spin–orbit coupling, which would split Br 4p and Tl 6p.", "The remaining notes are on the crystal's structure and ground state.", "r²SCAN+U+rVV10 can choose the wrong magnetic order, or give one to a crystal that really has none."], "caution": "Some of these results are doubtful; see the notes after them.", "structure": {"cell": {"a": 6.817, "c": 6.267}, "sites": [["Tl", "1a", 0, 0, 0], ["Ag", "1d", "1/3", "2/3", 0.5], ["Mn", "1f", "2/3", "1/3", 0.5], ["Br", "6l", 0.3475, 0.0084, 0.7491]], "relaxed_in": "r²SCAN+U+rVV10 (U = 1.7 eV on Mn)", "starting_structure": "a calculated one from the Alexandria database"}, "values": {"filled_shells": {"Tl 6s": {"electrons_per_atom": 1.3, "centre_eV": -5.99, "lower_mark_eV": -9.8, "upper_mark_eV": -2.1}, "Tl 6p": {"electrons_per_atom": 1.3, "centre_eV": null, "lower_mark_eV": null, "upper_mark_eV": -1.7}, "Ag 4d": {"electrons_per_atom": 9.8, "centre_eV": -2.56, "lower_mark_eV": -3.8, "upper_mark_eV": -0.6}, "Mn 3d": {"electrons_per_atom": 5.2, "centre_eV": -3.73, "lower_mark_eV": -4.5, "upper_mark_eV": -1.6}, "Br 4p": {"electrons_per_atom": 5.4, "centre_eV": -2.27, "lower_mark_eV": -4.3, "upper_mark_eV": -0.7}}, "states_at_the_fermi_level_per_eV_per_atom": 0.095, "mean_states_per_eV_per_atom_in_ranges_from_the_fermi_level": {"−1.5 to 0 eV": 0.94, "−0.3 to 0 eV": 0.72, "0 to 0.3 eV": 0.027, "0 to 1.5 eV": 0.15}, "shares_at_the_fermi_level_percent": {"Br 4p": 65, "Ag 4d": 30, "Tl 6s": 2, "Mn 3d": 1, "the rest": 2}, "states_at_the_fermi_level_per_eV_per_atom_of_its_element": {"Tl 6s": 0.017, "Tl 6p": 0.003, "Ag 4d": 0.25, "Mn 3d": 0.009, "Br 4p": 0.093}}, "ground_state": {"method": "r²SCAN+U+rVV10", "program": "our DFT code", "energy_above_hull_meV_per_atom": 48, "magnetic_order": "antiferromagnetic", "kind_of_order_is_decided_in_this_method": false}, "notes_on_the_results": {"notes": ["Part of Tl 6p lies far down, among the s bands, which pull its lower mark down to −14.7 eV, and can pull its centre too, which comes out at −6.77 eV, so neither is given as a value.", "Averaged over about 0.1 eV, the curve that gives the ranges' means has 0.277 at its own Fermi level, so the figures at the Fermi level depend much on how the states are smeared and sampled.", "Within 1.5 eV of the Fermi level the density of states, per eV and atom and averaged over about 0.1 eV, is highest (1.38) at −0.90 eV. Within 1.5 eV of the Fermi level it is lowest (0.000) at the upper end of that range.", "The remaining notes are on the crystal's structure and ground state.", "The magnetic order is undecided, since the lowest states are too close to rank with confidence.", "The electrons with a U may settle in several states, and this is the lowest that a search found in this cell.", "The crystal comes out as a metal with its U, which suits insulators: a U favours moments, and an order of charges or orbitals that would open a gap can be missed."]}, "run_times": {"this_property": ["Our DFT code, r²SCAN+U+rVV10 single point with density of states (18 atoms, 96 k-points, 704-point k-mesh for the density of states, spin-polarised): 6.4 min on 16 vCPUs (Intel Xeon)."]}}